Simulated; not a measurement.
{"property": "core-level binding energies and their shifts (XPS)", "surface": "bare Si(100), with buckled dimers (p(2×2))", "species": "HCOOH (formic acid), adsorbed whole. 1 of its O is bonded to 1 Si of the surface; its C is bonded to 1 Si of the surface.", "structure_from": "r²SCAN+rVV10 in our DFT code relaxed it, after a search with a learned potential. It's the lowest structure found in which the adsorbate stays whole, but the search also met a lower product of a reaction. In that functional it lies at -1.66 eV from the clean slab and the free adsorbate.", "series": ["Core levels after adsorption of the carboxylic acids, RCOOH, on bare Si(100), with buckled dimers (p(2×2)), changing the group R", "Core levels after adsorption of HCOOH on the bare (100) faces of group IV, changing the crystal", "Core levels after adsorption of HCOOH on Si(100), changing how the surface is ended"], "slab": "The slab was cut from the bulk crystal, with 7 atomic layers and an H-capped back. The lowest 2 layers and their H are held. Here its cell has 56 Si, 18 H, 2 O and C in all, on 1.18 nm², which makes 0.85 of the added species per nm². The p(2×2) buckling stands in for the real face's closely related c(4×2).", "definition": "A binding energy is the energy that takes one electron out of that atom's core shell, with the other electrons relaxed and the nuclei held, as in the main line of an X-ray photoelectron spectrum (XPS). It counts from the clean face's vacuum level, with the substrate's own lines held where they are on the clean face, as spectra are aligned in practice. A measured spectrum counts from the sample's Fermi level, and so lies several eV lower, so it's the distances between the lines here, the substrate's included, that compare with one. A shift is this line less the other, so that a positive one is a higher binding energy. Its initial-state part is the change in the depth of the shell's Kohn–Sham level without a hole, and its final-state part is the rest, which is negative where the hole is better screened. Satellites, multiplets and vibrations are left out.", "method": "Plane-wave PAW DFT in VASP 6.6.1, in r²SCAN, HSE06 and PBEsol, all on that one structure, with a cutoff of 450 eV, real-space projectors, Gaussian smearing of 0.05 eV, a shifted 2×2 mesh, and the Coulomb kernel cut off across the vacuum. The PAW files are Si_GW, H, O and C. Each energy is the difference of two self-consistent total energies, with and without the hole (ΔSCF). The hole is spherical and has no spin, and the rest of the core is frozen. The runs have no spin. The electron leaves the slab. Our own classical correction turns the thin slab, with a hole in every cell, into a thick solid with one hole. It treats the hole as a charge in a layered dielectric (after Komsa and Pasquarello, Phys. Rev. Lett. 110, 095505, 2013), whose permittivity is the slab's own answer to a field in r²SCAN. With a hole the bands' fillings are held, with few or no empty bands, so VASP's warnings of too few bands and of their order are expected. The energy is minimised until a step gains under 3 meV, or for at most 16 steps (twice, if those still gain over 30), in PBEsol from the ground state's orbitals, and then in each other functional from the last one's. That aims at the state which grows out of the ground state, though where the hole pulls an empty level down, electrons can drift into it. HSE06 took one point of that mesh, plus r²SCAN's change from there to the whole mesh. Charges are Bader's, from critic2, and count the hole's own. They're only a rough guide to a shift, since a hole makes its atom's basin swell, and the border between two atoms of one element moves easily. So a species' gain of Bader electrons overstates what the hole draws from the slab, most of all where its atom is bonded to the surface. A bond here is a distance within about 0.4 Å of the sum of two covalent radii.", "scale": "The calculation gives only differences, so each functional is made to match one measured line of each element, which no shift depends on: O 1s at 539.9 eV in H2O gas (as given by Ozaki et al., 2016); C 1s at 290.84 eV in CH4 gas (as given by Wang and Chong, 2025); Si 2p3/2 at 107.1 eV in SiH4 gas (our estimate from the 107.3 eV that Ozaki et al., 2016 give for Si 2p, which we take for the doublet's centre).", "known_errors": "Our lab check was on bare and ended faces of Si, Ge, diamond and SiC, small organic molecules on Si and Ge, and bare III–V faces. r²SCAN missed 31 measured shifts between two lines of one element in one sample by 0.12 eV on average, or 25% of their mean size (HSE06 by 0.12 eV and PBEsol by 0.14 eV), and by 0.6 at most, and had the right sign in 24 of the 25 of 0.2 eV or more. It missed 6 distances between lines of unlike elements by 0.17 eV on average, or 0.06% (HSE06 by 0.16 eV and PBEsol by 0.24 eV), and by 0.3 at most. In a change of those from one species or surface to another it missed by 0.23 eV, or 25% of the changes' mean size. That met our own marks. On the molecules by which we chose the PAW files, r²SCAN's shifts differed on average from those of all-electron PySCF, whose whole core relaxes, by 0.03 eV for O (2%; 8 molecules; 0.05 eV in the final-state part alone), 0.05 eV for C (1%; 10 molecules; 0.03 eV in the final-state part alone) and 0.18 eV for Si (7%; 6 molecules; 0.11 eV in the final-state part alone). In tests on a few insulators and semiconductors, a line moved by 0.03 eV on average and 0.16 at most with the holes twice as far apart, at the same coverage (21 holes, in PBEsol); by 0.03 eV on average and 0.10 at most with a thicker slab (9 holes, in PBEsol); by 0.01 eV on average and 0.08 at most with a finer k-mesh (15 holes, in PBEsol); by 0.03 eV on average and 0.13 at most with a cutoff of 600 eV and exact projectors (9 holes, in r²SCAN). No shift of a surface species from a free molecule was checked against measurements, and such a one also has the error of the face's vacuum level. The lines are for this coverage, and include the field of the species in the other cells. In three PBEsol tests outside metals, a quarter of the coverage moved a line by 0.14 to 0.37 eV, or 14 to 27% of the species' change to the vacuum level. A line also depends on its structure: bonds 0.02 Å shorter moved one molecule's Hf 4f by 0.22 eV.", "substrate": {"about": "Its own lines are of a hole on one atom near the clean slab's middle, which is only 4 Å under its outermost atoms, moved by their initial-state shifts to the mean of that element's atoms there.", "binding_energy_eV": {"Si 2p3/2": {"r²SCAN": 104.24, "HSE06": 104.29, "PBEsol": 104.34}}, "standard_deviation_of_those_atoms'_levels_in_r²SCAN_eV": {"Si": 0.17}, "electronic_permittivity_in_the_slab's_middle_in_r²SCAN": 12.7, "change_of_the_vacuum_level_from_the_clean_face's_in_r²SCAN_eV": 0.3}, "lines": [{"line": "O 1s", "atom": "O1", "which_is": "O in HCOOH, bonded to C, and to Si of the surface", "atoms_like_it_with_itself": 1, "bond_lengths_ang": {"C": [1.47], "surface Si": [1.68]}, "height_over_the_clean_face's_outermost_heavy_atom_ang": 1.3, "binding_energy_eV": {"r²SCAN": 535.95, "HSE06": 535.89, "PBEsol": 536.04}, "shifts": [{"from": "free HCOOH's O bonded to C", "eV": {"HSE06": -2.98, "PBEsol": -2.92}, "initial-state_part_in_r²SCAN_eV": 0.34, "final-state_part_in_r²SCAN_eV": -3.27}], "in_r²SCAN": {"bader_charge_without_and_with_the_hole_e": [-1.32, -0.79], "species'_gain_of_bader_electrons_with_the_hole": 0.37, "correction_for_the_hole's_images_already_included_eV": 2.5}}, {"line": "C 1s", "atom": "C2", "which_is": "C in HCOOH, bonded to H and 2 O, and to Si of the surface", "atoms_like_it_with_itself": 1, "bond_lengths_ang": {"H": [1.09], "O": [1.38, 1.47], "surface Si": [2.0]}, "height_over_the_clean_face's_outermost_heavy_atom_ang": 1.5, "binding_energy_eV": {"r²SCAN": 291.45, "HSE06": 291.47, "PBEsol": 291.44}, "shifts": [{"from": "free HCOOH's C bonded to H and 2 O", "eV": {"r²SCAN": -4.28, "HSE06": -4.44, "PBEsol": -4.15}, "initial-state_part_in_r²SCAN_eV": -0.66, "final-state_part_in_r²SCAN_eV": -3.62}], "in_r²SCAN": {"bader_charge_without_and_with_the_hole_e": [0.46, -0.24], "species'_gain_of_bader_electrons_with_the_hole": 0.42, "correction_for_the_hole's_images_already_included_eV": 2.54}}, {"line": "O 1s", "atom": "O3", "which_is": "O in HCOOH, bonded to H and C", "atoms_like_it_with_itself": 1, "bond_lengths_ang": {"H": [0.97], "C": [1.38]}, "height_over_the_clean_face's_outermost_heavy_atom_ang": 2.3, "binding_energy_eV": {"r²SCAN": 537.13, "HSE06": 537.06, "PBEsol": 537.15}, "shifts": [{"from": "free HCOOH's O bonded to H and C", "eV": {"r²SCAN": -3.62, "HSE06": -3.69, "PBEsol": -3.62}, "initial-state_part_in_r²SCAN_eV": -1.06, "final-state_part_in_r²SCAN_eV": -2.56}], "in_r²SCAN": {"bader_charge_without_and_with_the_hole_e": [-1.2, -0.73], "species'_gain_of_bader_electrons_with_the_hole": 0.37, "correction_for_the_hole's_images_already_included_eV": 2.69}}, {"line": "Si 2p3/2", "atom": "Si4", "which_is": "surface Si bonded to 3 Si, and to C of the species", "atoms_like_it_with_itself": 1, "bond_lengths_ang": {"Si": [2.33, 2.34, 2.34], "species C": [2.0]}, "height_over_the_clean_face's_outermost_heavy_atom_ang": -0.4, "binding_energy_eV": {"r²SCAN": 103.98, "HSE06": 104.03, "PBEsol": 104.1}, "shifts": [{"from": "the substrate's own line", "eV": {"r²SCAN": -0.27, "HSE06": -0.26, "PBEsol": -0.24}, "initial-state_part_in_r²SCAN_eV": -0.41, "final-state_part_in_r²SCAN_eV": 0.14}], "in_r²SCAN": {"bader_charge_without_and_with_the_hole_e": [0.48, -0.91], "correction_for_the_hole's_images_already_included_eV": 2.31}}, {"line": "Si 2p3/2", "atom": "Si5", "which_is": "surface Si bonded to 3 Si, and to O of the species", "atoms_like_it_with_itself": 1, "bond_lengths_ang": {"Si": [2.33, 2.35, 2.35], "species O": [1.68]}, "height_over_the_clean_face's_outermost_heavy_atom_ang": -0.4, "binding_energy_eV": {"r²SCAN": 104.85, "HSE06": 104.91, "PBEsol": 104.87}, "shifts": [{"from": "the substrate's own line", "eV": {"r²SCAN": 0.6, "HSE06": 0.61, "PBEsol": 0.53}, "initial-state_part_in_r²SCAN_eV": 0.35, "final-state_part_in_r²SCAN_eV": 0.25}], "in_r²SCAN": {"bader_charge_without_and_with_the_hole_e": [0.87, -0.26], "correction_for_the_hole's_images_already_included_eV": 2.3}}], "agreement_of_the_functionals": {"shifts_whose_sign_they_agree_on": 5, "shifts_whose_sign_they_disagree_on": 0, "their_mean_span": "0.11 eV, or 5% of the shifts' mean size"}, "clean_face's_top_atoms'_binding_energies_in_r²SCAN_eV": ["Si bonded to 3 Si, 0.0 Å deep: 103.74", "Si bonded to 4 Si, 1.5 Å deep: 104.27", "Si bonded to 3 Si, 0.7 Å deep: 104.46"], "structure": {"about": "In Å, with z along the outward normal. The atoms with lines are numbered, and the rest of the species and the slab's nearest atoms follow.", "cell_ang": [[10.872, 0.0, 0.0], [0.0, 10.872, 0.0], [0.0, 0.0, 22.0]], "atoms": ["O1 0.00 0.00 0.00", "C2 1.01 -1.04 0.21", "O3 2.03 -0.59 1.02", "Si4 1.45 -1.53 -1.67", "Si5 -0.18 0.13 -1.66", "H 2.60 0.03 0.54", "H 0.52 -1.86 0.75", "Si 3.25 -0.49 -2.75", "Si 0.41 -3.33 -2.75", "Si -2.12 -0.65 -2.76", "Si 0.57 2.05 -2.78", "Si 4.18 1.18 -1.31", "Si 1.91 0.72 -4.26", "Si -0.80 -1.99 -4.25"]}, "run_times": ["the ground state of a slab in VASP, in PBEsol and then r²SCAN, with its answer to a field (77 atoms): 684 s on 16 vCPUs (AMD EPYC).", "the ground state of a slab in VASP, in PBEsol and then r²SCAN and then HSE06 (77 atoms): 406 s on 16 vCPUs (AMD EPYC).", "a core hole of a slab in VASP, in PBEsol and then r²SCAN, 5 runs (77 atoms): 169 to 227 s each on 16 vCPUs (AMD EPYC, Intel Xeon).", "a core hole of a slab in VASP, in PBEsol and then r²SCAN and then HSE06, 5 runs (77 atoms): 262 to 340 s each on 16 vCPUs (AMD EPYC, Intel Xeon)."]}